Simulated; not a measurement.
{"formula": "LaCoAl", "space_group": "Pbcm", "property": "relaxed structure and formation energy", "method": {"name": "r²SCAN", "program": "dft", "known_error": "On magnetic metals in our tests, it missed measured formation enthalpies by 0.08 eV per atom and volumes by 2% on average. Its competing phases and elements may have used any of our builds. Put on one zero, their energies agreed within 0.13 meV per atom in nine of ten, but about one magnetic run in fifty ended in another state."}, "notes": ["A learned potential took the relaxation's first steps, and DFT finished it. No distortion of lower symmetry was looked for, except any that an order of spins or orbitals brings, so the crystal may be unstable against one.", "The hull is built from a list of measured and predicted phases of these elements, in the same method. Most of those were relaxed by a learned potential and then loosely by DFT, which in a few left the potential's cell as it was.", "In our tests the cohesive energies of 22 transition metals missed by 0.4 eV per atom on average, and a compound carries its elements' errors in proportion.", "The states at the Fermi level are averaged over about 0.1 eV.", "The formation energy is relative to double hcp La, ferromagnetic fcc Co (lower in r²SCAN than its usual form) and fcc Al.", "r²SCAN puts the magnetic metals Cr, Fe and Co too low in energy beside many of their compounds, so one that has been made can seem unstable, most of all where that element is among its competing phases. In our tests, the formation energies of CoSb, Co₂P, Zr₂Co, HfCo₂, FeGe, FeSi and Cr₃Si lay about 0.1 to 0.2 eV per atom above measured ones, but those of Pt's alloys with Cr or Fe (CrPt₃, FePt, FePt₃ and Fe₃Pt) lay about as far below.", "r²SCAN can give a metal moments that are too large, or that the real one lacks, and can choose the wrong order."], "caution": "Some of these results are doubtful; see the notes after them.", "values": {"formation_energy_eV_per_atom": -0.261, "energy_above_hull_meV_per_atom": 107, "cohesive_energy_eV_per_atom": 4.34, "band_gap_eV": 0.0, "states_at_fermi_level_per_eV_per_atom": 0.59, "unenhanced_sommerfeld_coefficient_mJ_per_K2_per_mol_of_atoms": 1.4, "density_g_per_cm3": 6.23, "volume_Å3_per_atom": 19.98, "magnetic_order": "antiferromagnetic", "kind_of_order_is_decided_in_this_method": true, "net_moment_μB_per_formula_unit": 0.0, "dimensions_of_bonding": 3, "is_polar": false, "nearest_neighbours_Å": {"Co–Al": 2.49, "La–Co": 2.93}, "neighbours": {"La": "5 Co at 2.93 to 3.24 Å, 6 Al (2 at 3.17, 2 at 3.28 and 2 at 3.65 Å) and 4 La (2 at 3.49 and 2 at 3.68 Å)", "Co": "4 Al (2 at 2.49 and 2 at 2.60 Å), 5 La at 2.93 to 3.24 Å and 2 Co at 3.16 Å", "Al": "4 Co (2 at 2.49 and 2 at 2.60 Å), 2 Al at 2.72 Å and 6 La (2 at 3.17, 2 at 3.28 and 2 at 3.65 Å)"}, "lowest_mixture_of_other_formulas": [{"formula": "CoAl", "space_group": "Pm-3m", "share_of_atoms": 0.571, "formation_energy_eV_per_atom": -0.537, "structure_is_from": "the Materials Project"}, {"formula": "La4Co", "space_group": "I4_1/amd", "share_of_atoms": 0.238, "formation_energy_eV_per_atom": -0.05, "structure_is_from": "Alexandria"}, {"formula": "La3Al", "space_group": "P6_3/mmc", "share_of_atoms": 0.191, "formation_energy_eV_per_atom": -0.259, "structure_is_from": "the Materials Project"}], "energy_above_that_mixture_meV_per_atom": 107}, "structure": {"cell": {"a": 5.738, "b": 7.676, "c": 5.444}, "sites": [["La", "4d", 0.1478, 0.0889, 0.25], ["Co", "4d", 0.3637, 0.4791, 0.25], ["Al", "4c", 0.5982, 0.25, 0]], "relaxed_in": "r²SCAN", "before_relaxation": {"source": "a calculated one from the Alexandria database", "space_group": "Pbcm", "cell": {"a": 5.64, "b": 7.743, "c": 5.478}, "sites": [["La", "4d", 0.1481, 0.0884, 0.25], ["Co", "4d", 0.3651, 0.4771, 0.25], ["Al", "4c", 0.6002, 0.25, 0]]}}, "notes_on_the_results": {"notes": ["Another structure of this formula, one built by analogy with a form of CeCoAl, in space group C2/m, lies 55 meV per atom below the crystal. That structure has a formation energy of −0.316 eV per atom and 20.2 Å³ per atom, and is listed with 6 atoms in its primitive cell. On its own mesh of k-points, that structure's gap is zero in r²SCAN.", "In its magnetic order, a distortion shifts atoms by up to 0.01 Å, which is averaged out in the structure that is given."]}, "run_times": {"relaxation_and_ground_state": ["The learned potential PET-OMat, first guess at the structure, which DFT may not use (12 atoms): 11 s on 4 vCPUs (Intel Xeon).", "r²SCAN single point, 9 runs (12 atoms): from 11 s (150 k-points, light settings) to 1.9 min (144 k-points, spin-polarised, light settings) on 4 vCPUs (Intel Xeon), summing to 5.1 min.", "r²SCAN single point, 16 runs: from 9 s (12 atoms, 420 k-points) to 2.6 min (24 atoms, 210 k-points, spin-polarised) on 16 vCPUs (Intel Xeon), summing to 8.2 min.", "r²SCAN relaxation, 4 runs: from 13 s (12 atoms, 160 k-points, 8 steps) to 53 s (24 atoms, 90 k-points, spin-polarised, 6 steps) on 16 vCPUs (Intel Xeon), summing to 2.0 min.", "r²SCAN single point with band energies (24 atoms, 210 k-points, bands at 152 k-points, spin-polarised): 2.2 min on 16 vCPUs (Intel Xeon).", "Together these used 3.7 vCPU-hours."]}}